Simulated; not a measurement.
{"film": "silicon-rich hydrogenated amorphous silicon nitride (SiN:H) with 13% H", "guest": "Au", "method": "Plane-wave PAW DFT in our DFT code, at Γ, in fixed periodic cells with one added atom of the guest. Many starts were proposed by a learned potential, and r²SCAN found every structure here, with a cutoff of 330 eV, coarse grids and a held total spin. Energies are single points at those structures, with a free spin and the program's search for lower electronic states, in r²SCAN, r²SCAN+rVV10 and PBEsol at 570 eV, and in HSE06 and DD-PBE0 at 510 eV. (The cutoffs are smooth, and the program's warnings quote their upper ends, 10% higher.) Another method may prefer another site, spin or path than r²SCAN's. DD-PBE0 is PBE0 with 1/ε∞ of exact exchange, here 0.25. A full shell with a wide gap was tested for a magnetic state only in r²SCAN. There is no spin–orbit coupling, and no thermal or zero-point term. A cell's highest filled and lowest empty Kohn–Sham levels are given where they lie at the guest, shifted for its images, which can put them outside the gap.", "cells": "The film is modelled by 5 periodic cells, with no surface, which were chosen from 12 for a low energy and a wide gap. Each was built from chosen groups, with no dangling bond, by Wooten, Winer and Weaire's bond switching on our own rough springs, at a chosen 2.6 g/cm³, so its chemistry is assumed, and a deposited film has more defects. The learned potential PET-MAD-S 1.6 then relaxed each, with or without a brief anneal, and kept whichever of 50 or more local disturbances lowered it, and r²SCAN+rVV10 relaxed it to zero stress. This record uses 2 of them.", "check_against_measurements": "We found no measured energy of solution or charge level to check these against. Ten ions' bonds in silica, two silicate glasses and As₂Se₃ were a mean of 3.7% from those in X-ray absorption, and mostly too long, which missed our mark of 3%. The measured ions have compensating charges nearby, which these lack, and six are in a glass of another composition.", "known_errors": "Cells scatter by a median 0.14 eV, and in 10 trials another seed's first search moved the stablest energy by a mean of 0.15 eV (each about 6% of a typical one), and at worst by 0.65 eV. In cells four times as large, 9 energies at charge +1 moved by a mean of 0.02 eV (about 1%), 16 at +2 by 0.10 eV (2%), and 10 at higher charges by 0.25 eV (5%), and at worst by 0.53 eV. About a tenth of charged sites have a potential that is centred away from the guest, and can be further off. VASP's r²SCAN, at the same structures, differed from 21 energies of solution by a mean of 0.04 eV (1.5%). A search twice as hard found a site over 0.1 eV lower for 16 of 81 charges, and ended that much higher for 3. Real films have rarer and deeper sites, and other defects, than a few small cells do, and their density may differ.", "film_alone": {"atoms_in_a_cell": {"Si": 52, "N": 56, "H": 16}, "density_g_per_cm3": 2.63, "r²SCAN_permittivity_at_Γ_as_a_median_of_three_cells": {"static": 7.06, "optical": 4.07}, "gap_at_Γ_eV": {"r²SCAN": 2.62, "r²SCAN+rVV10": 2.59, "PBEsol": 2.21, "HSE06": 3.29, "DD-PBE0": 4.03}, "flaws_summed_over_these_cells": {"Si with 3 bonds": 2}}, "definitions": "An energy of solution is that of moving one atom from its own crystal (fcc Au, relaxed in each semilocal method on a dense mesh), or from the vacuum, to the lowest site found in a cell. Any electrons go to or from the middle of that method's gap. A real contact sets another Fermi level, and each eV higher adds the charge × 1 eV, so a negative energy needn't mean that the metal dissolves. A charge is the whole cell's, and needn't be the guest's oxidation state. Its images are corrected by Kumagai and Oba's scheme. Charges from −1 to +3 were tried. A learned potential relaxed over 100 starts in a cell, in its voids and its bonds, and at each charge r²SCAN relaxed the lowest few and some others. In cell 2 r²SCAN also started from low sites found there for Cr. The guest replaces no atom, so a slow reaction with the film could end lower. A charge has values only if r²SCAN leaves no loose electron, hole or spin in the film in at least half of the cells, though the film's own bonds may take up or give a pair of electrons. A level under 0 or over the gap lies in a band. Two of the film's atoms count as bonded up to 0.33 Å over their covalent radii's sum, unless both are Si, Ge, B or P and they share two or more N, O or C neighbours. A bond is listed as broken or made only if their distance also changes by over 0.5 Å, and a metal's contacts with metals, Si or Ge aren't listed.", "stablest_charge_at_mid-gap": {"r²SCAN": "−1", "r²SCAN+rVV10": "−1", "PBEsol": "−1", "HSE06": "−1", "DD-PBE0": "−1"}, "its_mean_energy_of_solution_eV": {"from_its_crystal": {"r²SCAN": 1.16, "r²SCAN+rVV10": 1.09, "PBEsol": 1.2}, "from_the_free_atom": {"r²SCAN": -2.27, "r²SCAN+rVV10": -2.73, "PBEsol": -2.53, "HSE06": -1.42, "DD-PBE0": -1.41}}, "references'_moments_μB": {"the_free_atom": 1.0}, "mean_charge_levels_over_the_valence_edge_eV": {"r²SCAN": {"+3/+1": -0.36, "+1/−1": 1.05}, "r²SCAN+rVV10": {"+3/+1": -0.36, "+1/−1": 1.04}, "PBEsol": {"+3/+1": -0.42, "+1/−1": 0.91}, "HSE06": {"+3/+1": 0.04, "+1/−1": 1.5}, "DD-PBE0": {"+3/+1": 0.41, "+1/−1": 1.87}}, "methods_agree_on": {"the_stablest_charge": true, "the_sign_from_its_crystal": true, "the_sign_from_the_free_atom": true}, "by_charge": {"−1": {"mean_from_its_crystal_eV": {"r²SCAN": 1.16, "r²SCAN+rVV10": 1.09, "PBEsol": 1.2}, "mean_from_the_free_atom_eV": {"r²SCAN": -2.27, "r²SCAN+rVV10": -2.73, "PBEsol": -2.53, "HSE06": -1.42, "DD-PBE0": -1.41}, "r²SCAN_lowest_sites": {"cell 1": {"from_its_crystal_eV": 1.07, "charge_correction_in_that_eV": 0.23, "film's_bonds_changed": {"broken": {"Si–H": 1, "Si–N": 1}, "made": {"Si–H": 1}}, "neighbours_Å": "H 1.80, Si 2.30", "cell's_moment_μB": 0, "atoms_within_3.6_Å_of_the_guest_xyz": "H -0.91 -1.47 0.52; Si 0.78 2.11 0.47; Si -2.45 -1.20 0.26; H 1.23 -1.23 -2.36; H 2.08 0.32 -2.23; N 0.20 2.22 2.16; N -2.25 2.22 -0.48; N -3.03 -0.03 1.33; Si -2.72 -0.64 -1.96; N 0.17 3.35 -0.63; N 2.47 2.41 0.42; N 0.09 -3.27 -1.19; Si -2.99 1.65 0.95; N -1.44 -1.66 -2.82; N 1.38 -0.23 3.30; H 2.73 -2.34 -0.10"}, "cell 2": {"from_its_crystal_eV": 1.24, "charge_correction_in_that_eV": 0.25, "film's_bonds_changed": {"broken": {"Si–H": 1}, "made": {"Si–H": 1}}, "neighbours_Å": "H 2.03, H 2.10, Si 2.27, Si 3.03", "cell's_moment_μB": 0, "atoms_within_3.6_Å_of_the_guest_xyz": "H 0.37 -0.10 -1.99; H 1.64 -1.17 0.62; Si -2.01 -0.36 0.99; H 0.00 -1.92 1.39; H 0.96 2.66 0.18; Si -1.95 1.38 -1.86; N -0.46 2.31 -1.96; N 0.23 -2.04 2.37; Si -2.35 -0.99 -1.89; N -2.96 -1.12 -0.25; N -1.12 -2.18 -2.14; N -2.77 1.14 1.43; Si 0.07 -1.03 -3.19; H 1.12 2.40 2.10; Si 3.11 -1.44 0.58; Si 0.24 3.47 -0.84"}}}, "0": {"mean_from_its_crystal_eV": {"r²SCAN": 1.45, "r²SCAN+rVV10": 1.39, "PBEsol": 1.51}, "mean_from_the_free_atom_eV": {"r²SCAN": -1.98, "r²SCAN+rVV10": -2.43, "PBEsol": -2.22, "HSE06": -1.25, "DD-PBE0": -1.25}, "r²SCAN_lowest_sites": {"cell 1": {"from_its_crystal_eV": 1.6, "film's_bonds_changed": {"broken": {"Si–Si": 1}}, "neighbours_Å": "Si 2.30, Si 2.38, N 2.45", "cell's_moment_μB": 1.0, "guest's_Hirshfeld_moment_μB": 0.37, "highest_filled_level": {"over_the_film's_valence_edge_eV": 1.43, "share_on_the_guest": 0.35}, "lowest_empty_level": {"over_the_film's_valence_edge_eV": 2.4, "share_on_the_guest": 0.27}, "atoms_within_3.6_Å_of_the_guest_xyz": "Si 0.45 -1.91 1.21; Si 0.38 1.16 2.05; N -0.78 2.16 -0.85; H -0.06 -3.02 0.38; N -2.97 0.81 0.29; Si 0.60 3.04 -0.17; N -1.14 0.63 2.86; Si -2.62 0.12 1.94; N 0.34 2.88 1.53; N 2.15 -2.09 1.39; N 2.04 2.41 -1.07; Si -2.36 2.39 -0.07; N -2.56 -1.56 1.55; N 3.35 0.56 0.79"}, "cell 2": {"from_its_crystal_eV": 1.3, "film's_bonds_changed": {"broken": {"Si–N": 1}}, "neighbours_Å": "N 2.12, Si 2.31, Si 2.31", "cell's_moment_μB": 1.0, "guest's_Hirshfeld_moment_μB": 0.14, "highest_filled_level": {"over_the_film's_valence_edge_eV": 0.36, "share_on_the_guest": 0.12}, "lowest_empty_level": {"over_the_film's_valence_edge_eV": 1.6, "share_on_the_guest": 0.21}, "atoms_within_3.6_Å_of_the_guest_xyz": "N 1.95 0.48 -0.67; Si -1.76 -1.26 0.82; Si -0.59 0.04 -2.23; N -0.74 -2.03 2.06; Si 2.77 -0.97 -0.69; N 2.48 -1.70 0.82; N -0.69 3.03 -0.54; H -2.80 1.46 -0.31; Si 0.11 -0.90 3.05; N -0.64 -1.60 -2.68; Si 2.25 1.92 -1.44; N -2.04 0.91 -2.47; Si 2.40 -0.78 2.24; N -0.85 0.56 3.27; N -3.05 -0.35 1.63; H -3.46 -0.32 -0.55; H 2.15 -2.65 0.85; N -2.40 -2.62 -0.13; Si 0.67 -2.68 -2.26"}}}, "+1": {"mean_from_its_crystal_eV": {"r²SCAN": 1.67, "r²SCAN+rVV10": 1.6, "PBEsol": 1.59}, "mean_from_the_free_atom_eV": {"r²SCAN": -1.75, "r²SCAN+rVV10": -2.22, "PBEsol": -2.14, "HSE06": -1.12, "DD-PBE0": -1.12}, "r²SCAN_lowest_sites": {"cell 1": {"from_its_crystal_eV": 1.45, "charge_correction_in_that_eV": 0.19, "film's_bonds_changed": {"broken": {"Si–Si": 1}}, "neighbours_Å": "Si 2.33, Si 2.35, N 2.39", "cell's_moment_μB": 0, "lowest_empty_level": {"over_the_film's_valence_edge_eV": 1.47, "share_on_the_guest": 0.34}, "atoms_within_3.6_Å_of_the_guest_xyz": "Si 0.30 1.08 2.04; Si 0.52 -1.93 1.24; N -0.77 2.06 -0.93; H -0.03 -2.80 0.17; Si 0.61 2.96 -0.27; N -2.96 0.70 0.22; N -1.18 0.51 2.80; N 0.32 2.72 1.43; Si -2.66 0.01 1.87; N 2.04 2.29 -1.13; Si -2.37 2.29 -0.15; N -2.53 -1.67 1.47; N 2.22 -2.13 1.40; N 1.80 0.89 2.85; N 3.45 0.51 0.75"}, "cell 2": {"from_its_crystal_eV": 1.89, "charge_correction_in_that_eV": 0.16, "film's_bonds_changed": {"broken": {"Si–N": 1}, "made": {"Si–N": 1}}, "neighbours_Å": "N 2.09, Si 2.30, Si 2.30", "cell's_moment_μB": 0, "lowest_empty_level": {"over_the_film's_valence_edge_eV": 1.26, "share_on_the_guest": 0.24}, "atoms_within_3.6_Å_of_the_guest_xyz": "N 1.90 0.46 -0.74; Si -0.41 0.38 -2.23; Si -1.82 -1.17 0.80; N -0.76 -1.92 2.02; N 2.43 -1.64 0.79; Si 2.81 -0.96 -0.71; N -0.43 -1.28 -2.74; Si 0.10 -0.81 3.03; H -2.84 1.54 -0.30; Si 2.20 1.90 -1.47; N -0.76 3.14 -0.56; N -1.95 1.06 -2.46; Si 2.40 -0.72 2.22; N 0.82 1.91 -2.69; N -0.87 0.65 3.23; H -3.37 -0.27 -0.57; N -3.08 -0.25 1.61; Si 0.72 -2.54 -2.29; N -2.41 -2.54 -0.14; H 2.17 -2.62 0.85"}}}, "+3": {"mean_from_its_crystal_eV": {"r²SCAN": 5.01, "r²SCAN+rVV10": 4.9, "PBEsol": 4.65}, "mean_from_the_free_atom_eV": {"r²SCAN": 1.58, "r²SCAN+rVV10": 1.08, "PBEsol": 0.91, "HSE06": 2.07, "DD-PBE0": 2.08}, "r²SCAN_lowest_sites": {"cell 1": {"from_its_crystal_eV": 4.76, "charge_correction_in_that_eV": 1.55, "film's_bonds_changed": {"broken": {"Si–Si": 2}}, "neighbours_Å": "Si 2.33, Si 2.35, N 2.39", "cell's_moment_μB": 0, "atoms_within_3.6_Å_of_the_guest_xyz": "Si 0.26 1.08 2.04; Si 0.49 -1.94 1.24; N -0.82 2.04 -0.93; H -0.08 -2.79 0.17; Si 0.56 2.95 -0.27; N 0.27 2.72 1.43; N -3.01 0.65 0.19; N -1.23 0.51 2.79; N 1.98 2.28 -1.14; Si -2.70 0.01 1.86; Si -2.42 2.26 -0.16; N 2.18 -2.14 1.40; N -2.58 -1.68 1.49; N 1.75 0.88 2.85; N 3.41 0.48 0.74"}, "cell 2": {"from_its_crystal_eV": 5.26, "charge_correction_in_that_eV": 1.71, "film's_bonds_changed": {"broken": {"Si–Si": 1}, "made": {"Si–N": 2, "Si–H": 1}}, "neighbours_Å": "Si 2.30, N 2.32, Si 2.36, Si 3.06", "cell's_moment_μB": 0, "atoms_within_3.6_Å_of_the_guest_xyz": "Si -1.64 -1.46 0.70; N 1.83 0.12 -1.42; Si 0.14 0.16 -2.35; N -0.58 -2.19 1.88; N -0.55 2.90 -0.81; Si 0.25 -1.04 2.87; N 2.43 -1.81 0.53; N -1.53 0.80 -2.62; N -0.73 0.41 3.03; H -2.81 1.37 -0.43; H -2.79 -1.03 -1.15; Si -2.77 0.36 -1.56; N -0.18 -1.48 -2.84; Si 2.86 -1.23 -0.99; N -2.95 -0.49 1.37; H 1.88 -2.66 0.53; Si 2.52 -0.91 1.97; Si -2.27 0.82 2.32; Si 2.43 1.68 -1.80; N 1.22 2.72 1.79; Si 0.94 3.41 0.21; N -2.09 2.40 1.62; Si -2.11 2.88 0.00; N -2.20 -2.80 -0.27"}}}}, "charges_with_no_value": {"+2": "In r²SCAN a hole lies in the film, or in a new bond between its anions, in most or all of the cells."}, "doubts": ["Some of these results are doubtful; see the notes after them."], "notes_on_the_results": {"doubts": ["No lower charge than the stablest was tried.", "At charge 0 in cell 2, the guest binds to or undoes a flaw of the cell's own (Si with 3 bonds), which may hold some of the charge, and may be rarer in a real film.", "At charge +1 in cell 2, the guest binds to or undoes a flaw of the cell's own (Si with 3 bonds), which may hold some of the charge, and may be rarer in a real film.", "At charge +3 in cell 2, the guest binds to or undoes a flaw of the cell's own (Si with 3 bonds), which may hold some of the charge, and may be rarer in a real film."]}, "run_times": ["the guest's starting places, by geometry alone, 2 runs: 11 to 12 s each on 4 vCPUs (AMD EPYC 9755).", "relaxations with a learned potential, and not DFT, 20 runs (125 atoms): 5 to 25 s each on one shared H100.", "relaxations at each charge, in r²SCAN at the searches' cutoff, in our DFT code, 2 runs (125 atoms): 109 to 141 s each on one H100.", "single points in r²SCAN, then r²SCAN+rVV10, then PBEsol, with the search for lower states, in our DFT code, 10 runs (124 to 125 atoms): 68 to 190 s each on 8 vCPUs (AMD EPYC, AMD EPYC 9755, Intel Xeon).", "single points in HSE06, then DD-PBE0, with the search for lower states, in our DFT code, 2 runs (124 atoms): 13 to 14 s each on one H200.", "relaxations of the film with the guest taken out, in r²SCAN at the searches' cutoff, in our DFT code, 2 runs (124 atoms): 266 to 299 s each on 4 vCPUs (AMD EPYC 9755).", "single points in r²SCAN, with the search for lower states, in our DFT code, 2 runs (124 atoms): 44 to 50 s each on 8 vCPUs (AMD EPYC 9755).", "single points in HSE06, then DD-PBE0, with the search for lower states, in our DFT code, 8 runs (125 atoms): 14 to 29 s each on one H100.", "relaxations at each charge, in r²SCAN at the searches' cutoff, in our DFT code, 4 runs (125 atoms): 71 to 275 s each on 4 vCPUs (AMD EPYC 9755).", "the free atom in r²SCAN, in our DFT code (1 atoms): 26 s on 8 vCPUs (AMD EPYC).", "the free atom in r²SCAN+rVV10, in our DFT code (1 atoms): 33 s on 8 vCPUs (AMD EPYC).", "the free atom in PBEsol, in our DFT code (1 atoms): 16 s on 8 vCPUs (AMD EPYC).", "the free atom in HSE06, in our DFT code (1 atoms): 22 s on 8 vCPUs (AMD EPYC).", "the free atom in DD-PBE0, in our DFT code (1 atoms): 32 s on 8 vCPUs (AMD EPYC).", "the guest's own crystal, relaxed in r²SCAN, in our DFT code (1 atoms): 10 s on 8 vCPUs (AMD EPYC).", "the guest's own crystal, relaxed in r²SCAN+rVV10, in our DFT code (1 atoms): 11 s on 8 vCPUs (AMD EPYC).", "the guest's own crystal, relaxed in PBEsol, in our DFT code (1 atoms): 8 s on 8 vCPUs (AMD EPYC)."]}